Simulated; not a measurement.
{"material": "Er₅Si₃ on ZnO(0001)", "family": "contacts to zinc oxide and gallium oxide", "design": {"semiconductor": "ZnO", "face": "(0001)", "contact": "Er5Si3"}, "name": "Er₅Si₃ on ZnO(0001)", "semiconductor": "ZnO", "semiconductor_face": "(0001)", "contact": "Er5Si3", "contact_structure": "Mn₅Si₃ type", "contact_space_group": "P6_3/mcm", "spin": "none, so any magnetic order is left out", "terminating_element": null, "segregated_element": null, "method": "Periodic cells of alternating semiconductor and contact, each with two interfaces and its own orientation of the contact, which takes the strain. The learned potential PET-MAD chose each cell's endings and arrangement. Our DFT code then relaxed all but the semiconductor's middle in r²SCAN (PAW, 480 eV). That build's own runs of the bulk crystals set its energies and levels against tables of the crystals' lattices, energies of formation and HSE06 band edges. A barrier joins r²SCAN's Fermi level to the bulk's HSE06 band edges through the electrostatic potential in that middle, with spin–orbit coupling in the valence edge. It is the named face's, and the interface energy is the mean of that face's and the opposite one's. The interface energy is against the bulk semiconductor and the strained contact, whose strain energy is the learned potential's, at the chemical potentials given, which are in the middle of any range that is left free, and against the pure element for any added atoms. That with no reservoir has each cell at the potentials that favour it least, of those that the two crystals allow. A relaxation has settled once its forces are under 0.12 eV/Å and the next step promises under 0.03 eV, or once they are under 0.35 eV/Å and two steps have gained under 0.03 eV.", "check_against_measurements": {"summary": "This method failed its comparison with measurements on such contacts. Against published electron barriers of 28 contacts on ZnO and β-Ga₂O₃, it was 0.57 eV off (root mean square), and 0.28 eV too low on average. The difference between two contacts was 0.75 eV off, which is worse than the 0.25 eV of predicting none, as it makes barriers vary with the metal far more than measured ones do. Compounds and interface energies are unchecked. That comparison came before the search was made to favour stoichiometric faces, and a rerun of most of its cases was still worse than predicting none. The calculated gaps of ZnO and β-Ga₂O₃ are only 2.50 and 4.19 eV, against a measured 3.35 (as quoted in Allen's thesis, University of Canterbury, 2008) and 4.88 (as quoted by Mock et al., Physical Review B 96, 245205, 2017), so hole barriers are probably too low. So these values are this method's, and aren't known to be a real contact's.", "properties": {}}, "notes": ["on this polar face the barrier is rough, as the potential's slope in the semiconductor's middle is followed in a straight line to the face", "the 4f electrons of Er are held in the core, as for a trivalent atom", "every interface is clean and at 0 K; the search lets the outer 3 to 4 Å of each crystal mix, which for a reactive metal can take up most or all of the contact, as that may be only 11 Å thick", "the search is short and can miss the lowest arrangement, and the barriers have no image lowering or band bending", "the k-mesh is shifted to leave out the zone's centre, so states at a band's very edge aren't sampled; a negative barrier means that the Fermi level lies in the band, and its size is rough", "VASP supplied the band edges' small steps from the k-mesh to the true extrema, and the spin–orbit shift", "the learned potential was given Y in place of Er", "in choosing the cells, any more or less O than a stoichiometric face has was priced at whichever end of the semiconductor's range of chemical potentials favours it least", "the search could add or remove outer atoms, so the element that meets the contact needn't be the one that usually ends this face"], "caution": "Some of these results are doubtful; see the notes after them.", "electron_barrier_eV": -0.22, "hole_barrier_eV": 2.72, "hse06_band_gap_eV": 2.5, "interface_energy_J_per_m2": -4.38, "interface_energy_with_no_reservoir_J_per_m2": -2.52, "values_are": "means over the cells", "cells_without_a_result": 0, "barrier_standard_error_eV": 0.27, "barrier_standard_error_is": "from the 0.27 eV by which such a contact's cells usually scatter", "chemical_potentials_against_the_elements_eV": {"Zn": -1.64, "O": -1.64, "Er": -0.62, "Si": -1.04}, "cells": [{"contact_face": "(0001)", "contact_strains_percent": [2.9, 2.9], "area_angstrom2": 63.6, "formula": "Er27O63Si13Zn56", "electron_barrier_eV": -0.22, "hole_barrier_eV": 2.72, "interface_energy_J_per_m2": -4.38, "rough_electron_barrier_at_the_opposite_face_eV": -0.2, "depth_of_the_deepest_atom_whose_bonding_differs_from_the_bulks_angstrom": 5.5, "k_mesh": [4, 4, 1], "largest_force_eV_per_angstrom": 0.059, "relaxation_settled": true, "thickest_mixed_layer_angstrom": 8.7, "contact_atoms": 40, "contact_atoms_over_3.6_angstrom_from_the_semiconductors": 9, "structure_from_the_learned_potential": {"lattice_angstrom": [[-1.619, 8.415, 0.0], [-6.478, -5.61, 0.0], [1.575, -4.108, 38.245]], "species": ["O", "Er", "Er", "Zn", "Zn", "Si", "Si", "Er", "Si", "O", "Er", "Zn", "Zn", "Er", "O", "Er", "O", "O", "O", "O", "O", "Er", "Zn", "Zn", "Zn", "Er", "O", "O", "O", "O", "O", "O", "O", "Zn", "Zn", "Zn", "Zn", "Zn", "Zn", "Zn", "O", "O", "O", "O", "O", "O", "O", "Zn", "Zn", "Zn", "Zn", "Zn", "Zn", "Zn", "O", "O", "O", "O", "O", "O", "O", "Zn", "Zn", "Zn", "Zn", "Zn", "Zn", "Zn", "O", "O", "O", "O", "O", "O", "O", "Zn", "Zn", "Zn", "Zn", "Zn", "Zn", "Zn", "O", "O", "O", "O", "O", "O", "O", "Zn", "Zn", "Zn", "Zn", "Zn", "Zn", "Zn", "O", "O", "O", "O", "O", "O", "O", "Zn", "Zn", "Zn", "Zn", "Zn", "Zn", "Zn", "Zn", "Zn", "Zn", "Zn", "Zn", "Zn", "O", "O", "Zn", "O", "O", "O", "Er", "Er", "Er", "O", "O", "O", "O", "O", "Er", "O", "Si", "Er", "O", "Er", "O", "Er", "Si", "Si", "Er", "Er", "Si", "Er", "Er", "Si", "Er", "Er", "Si", "Er", "Si", "Er", "Er", "Er", "Si", "Er", "Er", "Si", "Si"], "cartesian_positions_angstrom": [[-4.693, -2.709, -18.785], [-3.118, 1.642, -15.6], [-1.306, 6.526, -15.425], [-0.976, 3.279, -14.501], [-4.985, -2.099, -14.893], [-3.086, 4.473, -14.418], [-0.694, 0.635, -14.193], [-5.698, 3.448, -14.069], [-5.146, 0.486, -14.127], [-4.157, 4.684, -13.042], [-2.83, -1.455, -13.03], [-6.321, -0.866, -12.582], [-5.882, -3.255, -12.616], [-2.428, 1.776, -11.975], [-6.342, 3.612, -11.843], [-7.767, 1.927, -11.71], [-3.441, -0.117, -11.26], [-3.227, 6.261, -11.178], [-6.63, 0.259, -10.896], [-3.88, 2.625, -10.715], [-0.913, 0.635, -10.733], [-4.656, 4.53, -10.691], [-1.162, 4.414, -10.072], [-6.646, -3.369, -9.991], [-2.097, -0.729, -9.905], [-4.815, 0.864, -9.726], [-4.867, 4.72, -8.411], [-6.372, 1.832, -8.265], [-4.849, -0.83, -8.202], [-1.641, 4.648, -8.189], [-3.34, 1.758, -8.091], [-1.637, -0.931, -8.08], [-6.438, -3.737, -8.114], [-7.993, 2.762, -7.587], [-4.817, -2.717, -7.592], [-1.717, 2.718, -7.54], [-3.265, 5.574, -7.547], [-4.861, 2.922, -7.495], [-6.547, -0.006, -7.432], [-3.225, -0.03, -7.29], [-4.853, -2.793, -5.618], [-6.496, 0.002, -5.511], [-3.233, -0.015, -5.391], [-4.864, 2.846, -5.555], [0.024, -0.007, -5.605], [-1.626, 2.793, -5.573], [-3.244, 5.6, -5.589], [-6.47, -3.747, -4.928], [-1.645, 4.648, -4.893], [-4.887, -0.962, -4.874], [-6.47, 1.887, -4.889], [-1.562, -0.953, -4.89], [-3.25, 1.898, -4.883], [-4.872, 4.711, -4.888], [-6.478, -3.74, -2.929], [-1.619, 4.675, -2.929], [-4.858, -0.935, -2.929], [-6.478, 1.87, -2.929], [-1.619, -0.935, -2.929], [-3.239, 1.87, -2.929], [-4.858, 4.675, -2.929], [-4.858, -2.805, -2.296], [-6.478, 0.0, -2.296], [-3.239, 0.0, -2.296], [-4.858, 2.805, -2.296], [0.0, 0.0, -2.296], [-1.619, 2.805, -2.296], [-3.239, 5.61, -2.296], [-4.858, -2.805, -0.316], [-6.478, 0.0, -0.316], [-3.239, 0.0, -0.316], [-4.858, 2.805, -0.316], [0.0, 0.0, -0.316], [-1.619, 2.805, -0.316], [-3.239, 5.61, -0.316], [-6.478, -3.74, 0.316], [-1.619, 4.675, 0.316], [-4.858, -0.935, 0.316], [-6.478, 1.87, 0.316], [-1.619, -0.935, 0.316], [-3.239, 1.87, 0.316], [-4.858, 4.675, 0.316], [-6.478, -3.74, 2.296], [-1.619, 4.675, 2.296], [-4.858, -0.935, 2.296], [-6.478, 1.87, 2.296], [-1.619, -0.935, 2.296], [-3.239, 1.87, 2.296], [-4.858, 4.675, 2.296], [-4.858, -2.805, 2.929], [-6.478, 0.0, 2.929], [-3.239, 0.0, 2.929], [-4.858, 2.805, 2.929], [0.0, 0.0, 2.929], [-1.619, 2.805, 2.929], [-3.239, 5.61, 2.929], [-4.861, -2.769, 4.93], [-6.488, -0.03, 4.861], [-3.288, -0.04, 4.911], [-4.843, 2.809, 4.924], [0.009, 0.051, 4.928], [-1.652, 2.756, 4.986], [-3.233, 5.622, 4.967], [-6.458, -3.683, 5.649], [-1.596, 4.624, 5.662], [-4.917, -0.926, 5.794], [-6.493, 1.836, 5.365], [-1.633, -0.872, 5.503], [-3.275, 1.817, 5.696], [-4.877, 4.686, 5.346], [-6.822, -0.556, 7.822], [-5.197, 1.245, 7.515], [-2.874, 0.52, 7.86], [-7.439, 2.565, 7.658], [-0.435, 2.823, 8.734], [-2.733, 5.69, 7.678], [-5.795, -3.9, 7.569], [-1.303, -0.722, 7.577], [-4.26, -2.416, 8.018], [-3.633, -0.778, 9.299], [-4.347, 4.826, 8.296], [-1.948, 1.767, 9.337], [-3.579, 3.229, 9.648], [-1.963, -0.075, 10.578], [-5.393, -0.478, 10.432], [-4.931, 1.717, 10.527], [-1.747, 7.473, 11.187], [-2.476, 4.116, 11.298], [-5.354, -2.459, 11.62], [-2.885, -1.685, 11.943], [-6.311, 2.269, 12.075], [-2.05, 1.218, 12.324], [-4.034, -2.704, 12.649], [-2.518, 5.887, 12.524], [-6.669, -0.017, 12.464], [-7.426, -2.576, 12.39], [-4.855, 1.728, 13.85], [-2.838, 0.898, 14.263], [-4.122, -1.769, 14.937], [-6.291, -5.763, 14.79], [-6.253, 0.169, 14.674], [-5.094, 3.689, 14.877], [-2.173, 3.808, 14.956], [-3.054, 6.359, 16.207], [-6.421, -3.226, 16.19], [-3.74, -3.581, 17.894], [-3.124, 2.912, 17.98], [-6.666, 2.195, 18.043], [-1.524, 0.433, 18.026], [-4.351, -0.491, 18.052], [-7.262, -0.665, 17.936], [-3.103, 6.218, 19.458], [-6.335, -3.115, 19.494], [-2.77, 0.896, 21.061], [-6.359, -5.768, 21.047], [-6.294, 0.2, 21.1], [-5.094, 3.568, 20.821], [-4.104, -1.748, 21.03], [-2.126, 3.766, 20.886]]}, "structure_relaxed_in_r2scan": {"lattice_angstrom": [[-1.619, 8.415, 0.0], [-6.478, -5.61, 0.0], [1.92, -3.807, 37.798]], "species": ["O", "Er", "Er", "Zn", "Zn", "Si", "Si", "Er", "Si", "O", "Er", "Zn", "Zn", "Er", "O", "Er", "O", "O", "O", "O", "O", "Er", "Zn", "Zn", "Zn", "Er", "O", "O", "O", "O", "O", "O", "O", "Zn", "Zn", "Zn", "Zn", "Zn", "Zn", "Zn", "O", "O", "O", "O", "O", "O", "O", "Zn", "Zn", "Zn", "Zn", "Zn", "Zn", "Zn", "O", "O", "O", "O", "O", "O", "O", "Zn", "Zn", "Zn", "Zn", "Zn", "Zn", "Zn", "O", "O", "O", "O", "O", "O", "O", "Zn", "Zn", "Zn", "Zn", "Zn", "Zn", "Zn", "O", "O", "O", "O", "O", "O", "O", "Zn", "Zn", "Zn", "Zn", "Zn", "Zn", "Zn", "O", "O", "O", "O", "O", "O", "O", "Zn", "Zn", "Zn", "Zn", "Zn", "Zn", "Zn", "Zn", "Zn", "Zn", "Zn", "Zn", "Zn", "O", "O", "Zn", "O", "O", "O", "Er", "Er", "Er", "O", "O", "O", "O", "O", "Er", "O", "Si", "Er", "O", "Er", "O", "Er", "Si", "Si", "Er", "Er", "Si", "Er", "Er", "Si", "Er", "Er", "Si", "Er", "Si", "Er", "Er", "Er", "Si", "Er", "Er", "Si", "Si"], "cartesian_positions_angstrom": [[-5.029, -2.996, -18.425], [-3.628, 1.414, -15.295], [-1.63, 6.427, -15.324], [-1.092, 2.775, -14.751], [-5.322, -1.914, -14.435], [-3.319, 4.3, -14.254], [-1.055, 0.38, -14.177], [-6.126, 3.631, -13.745], [-5.712, 0.432, -13.759], [-4.432, 4.765, -12.967], [-2.938, -1.418, -12.812], [-7.616, -1.013, -13.045], [-5.738, -2.207, -11.946], [-2.212, 1.803, -11.806], [-6.256, 3.26, -11.677], [-7.798, 1.787, -11.542], [-3.396, 0.004, -11.16], [-3.328, 6.265, -11.096], [-6.644, 0.48, -10.433], [-3.65, 2.697, -10.593], [-0.812, 0.648, -10.615], [-4.667, 4.472, -10.677], [-1.027, 4.401, -10.28], [-6.165, -3.495, -9.974], [-2.092, -0.686, -9.831], [-4.738, 0.989, -9.679], [-4.796, 4.719, -8.392], [-6.266, 1.89, -8.095], [-4.753, -0.771, -8.191], [-1.542, 4.574, -8.32], [-3.286, 1.776, -7.998], [-1.563, -0.938, -8.029], [-6.361, -3.725, -8.067], [-7.926, 2.777, -7.559], [-4.737, -2.666, -7.614], [-1.628, 2.72, -7.58], [-3.137, 5.535, -7.622], [-4.774, 2.969, -7.412], [-6.508, -0.012, -7.516], [-3.162, -0.025, -7.26], [-4.803, -2.778, -5.617], [-6.471, -0.004, -5.552], [-3.196, -0.021, -5.356], [-4.813, 2.857, -5.473], [0.054, -0.004, -5.561], [-1.574, 2.798, -5.578], [-3.191, 5.588, -5.629], [-6.421, -3.736, -4.941], [-1.602, 4.649, -4.906], [-4.869, -0.946, -4.886], [-6.431, 1.873, -4.907], [-1.526, -0.973, -4.899], [-3.187, 1.898, -4.888], [-4.824, 4.738, -4.891], [-6.478, -3.74, -2.929], [-1.619, 4.675, -2.929], [-4.858, -0.935, -2.929], [-6.478, 1.87, -2.929], [-1.619, -0.935, -2.929], [-3.239, 1.87, -2.929], [-4.858, 4.675, -2.929], [-4.858, -2.805, -2.296], [-6.478, 0.0, -2.296], [-3.239, 0.0, -2.296], [-4.858, 2.805, -2.296], [0.0, 0.0, -2.296], [-1.619, 2.805, -2.296], [-3.239, 5.61, -2.296], [-4.858, -2.805, -0.316], [-6.478, 0.0, -0.316], [-3.239, 0.0, -0.316], [-4.858, 2.805, -0.316], [0.0, 0.0, -0.316], [-1.619, 2.805, -0.316], [-3.239, 5.61, -0.316], [-6.478, -3.74, 0.316], [-1.619, 4.675, 0.316], [-4.858, -0.935, 0.316], [-6.478, 1.87, 0.316], [-1.619, -0.935, 0.316], [-3.239, 1.87, 0.316], [-4.858, 4.675, 0.316], [-6.478, -3.74, 2.296], [-1.619, 4.675, 2.296], [-4.858, -0.935, 2.296], [-6.478, 1.87, 2.296], [-1.619, -0.935, 2.296], [-3.239, 1.87, 2.296], [-4.858, 4.675, 2.296], [-4.858, -2.805, 2.929], [-6.478, 0.0, 2.929], [-3.239, 0.0, 2.929], [-4.858, 2.805, 2.929], [0.0, 0.0, 2.929], [-1.619, 2.805, 2.929], [-3.239, 5.61, 2.929], [-4.858, -2.756, 4.93], [-6.527, -0.009, 4.841], [-3.301, -0.061, 4.924], [-4.805, 2.813, 4.895], [0.004, 0.056, 4.898], [-1.66, 2.745, 4.999], [-3.228, 5.61, 4.958], [-6.457, -3.688, 5.667], [-1.599, 4.626, 5.654], [-4.969, -0.914, 5.766], [-6.468, 1.858, 5.434], [-1.623, -0.886, 5.507], [-3.285, 1.799, 5.728], [-4.88, 4.682, 5.297], [-6.772, -0.699, 7.848], [-5.27, 1.156, 7.546], [-2.909, 0.42, 7.904], [-7.451, 2.505, 7.592], [-0.349, 2.675, 8.901], [-2.702, 5.625, 7.808], [-5.809, -3.958, 7.565], [-1.327, -0.814, 7.54], [-4.31, -2.587, 8.317], [-3.62, -0.852, 9.414], [-4.307, 4.779, 8.495], [-1.949, 1.655, 9.36], [-3.529, 3.13, 9.688], [-1.982, -0.103, 10.677], [-5.428, -0.477, 10.418], [-4.908, 1.699, 10.579], [-1.73, 7.482, 11.176], [-2.384, 4.084, 11.243], [-5.316, -2.369, 11.733], [-2.782, -1.728, 12.02], [-6.298, 2.235, 12.076], [-2.059, 1.225, 12.356], [-3.99, -2.67, 12.707], [-2.43, 5.835, 12.438], [-6.639, 0.043, 12.467], [-7.414, -2.606, 12.356], [-4.866, 1.746, 13.828], [-2.88, 0.943, 14.268], [-4.141, -1.728, 14.979], [-6.301, -5.718, 14.761], [-6.22, 0.217, 14.662], [-5.105, 3.669, 14.844], [-2.19, 3.854, 14.88], [-3.039, 6.381, 16.104], [-6.451, -3.181, 16.099], [-3.749, -3.53, 17.775], [-3.175, 2.924, 17.837], [-6.68, 2.238, 17.876], [-1.532, 0.483, 17.905], [-4.35, -0.408, 17.851], [-7.282, -0.633, 17.83], [-3.157, 6.256, 19.293], [-6.333, -3.072, 19.301], [-2.755, 0.963, 20.794], [-6.386, -5.747, 20.724], [-6.297, 0.222, 20.723], [-5.118, 3.559, 20.64], [-4.074, -1.712, 20.758], [-2.104, 3.858, 20.658]]}}], "notes_on_the_results": {"notes": ["in cell 1 one or more of the contact's atoms have at least four O neighbours, as in their oxide, which the mixed layer's thickness can miss; the barrier is that of this reacted interface", "in cell 1 the two interfaces together hold much more O than the semiconductor's formula gives, as the search could add and remove atoms; a real contact with less O to draw on could have another barrier", "at electron barriers under 0.37 eV the Fermi level is inside r²SCAN's own conduction band, whose electrons may hold the barrier up", "in its cell the two crystals have mixed, so the interface isn't abrupt: the barrier there is that of the mixed layer found, and not of the contact's own crystal and face, and the interface energy includes the heat of that reaction, as far as this thin cell and short search let it go", "the search could add or remove atoms at the chemical potentials given, as if from a reservoir, and the interface energy includes what that gained; had the two crystals been their only source, with pure elements left over, the same cells would give −2.52 J/m², or less if those elements reacted in turn", "the bulk lattices, and any relaxation that isn't's, with its printed forces, are from older builds, which hold a lanthanide's 4f shell in the core by other PAW files: pslibrary's, with an added f projector"]}, "run_times": ["structure search with the learned potential PET-MAD (159 atoms): 588 s on 16 vCPUs (AMD EPYC).", "r²SCAN relaxation in our DFT code (159 atoms): 466 s on 16 vCPUs (Intel Xeon).", "r²SCAN single point of a contact's cell in our DFT code (159 atoms): 83 s on 32 vCPUs (AMD EPYC).", "r²SCAN single point of the bulk semiconductor in our DFT code (4 atoms): 3 s on 16 vCPUs (AMD EPYC).", "r²SCAN single points of the bulk references in our DFT code, 5 runs (2 to 16 atoms): 3 to 11 s each on 8 vCPUs (AMD EPYC, Intel Xeon).", "r²SCAN single points of the bulk references in our DFT code (2 atoms): 5 s on 16 vCPUs (AMD EPYC)."]}